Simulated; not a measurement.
{"formula": "La2Np2O9", "space_group": "P-1", "property": "Mössbauer parameters", "of": {"nucleus": "237Np"}, "method": {"name": "r²SCAN", "program": "dft", "known_error": "In our tests its isomer shifts missed 6 measured ones by 6 mm/s on average, of a range of 92."}, "notes": ["The parameters are for atoms at rest. They are calculated with harder PAW data than usual. Velocities are for the γ ray of 59.54 keV. They are calculated without the U, on the structure and in the magnetic order that r²SCAN+U gave. The coupling is eQVzz, for the ground level's tabulated quadrupole moment Q of +3886 mb (Stone, IAEA, INDC(NDS)-0833, 2021). A site's number counts its element's sites in the structure's order.", "The isomer shift is against NpAl₂, from the density at the nucleus by a straight line that is fitted to the measured shifts of 6 sites. So few sites, of which only one is in a metal, make the known error itself unsure. The one of Np(VI) was missed by 16 mm/s when it was left out of the fit. We haven't compared this nucleus's calculated couplings with measured ones.", "Spin–orbit coupling is left out, which can move the gradients at and beside Np. In our tests it moved some heavy elements' by next to nothing, and Bi's in Bi₂Se₃ by over half.", "The gradients are those of the magnetic state, whose order, uneven filling of the orbitals or slight distortion can give a site a gradient or an asymmetry that the structure's symmetry forbids.", "The line was fitted to shifts from −57 to +35 mm/s, so one outside that range may be further off.", "The remaining notes are on the crystal's structure and ground state.", "The ground state's moments on neptunium are the spins alone, without the orbital moments that spin–orbit coupling brings. The real moments on neptunium, and their order, may be quite different, or they may vanish.", "With spin–orbit coupling a gap in r²SCAN+U is usually too narrow, so it needn't be nearer the real one than the gap without.", "r²SCAN+U can choose the wrong magnetic order, or give one to a crystal that really has none."], "caution": "The crystal's structure or ground state is in some doubt; see the notes after the results.", "values": {"sites": {"Np1": {"isomer_shift_mm_per_s": -60, "quadrupole_coupling_mm_per_s": null}, "Np2": {"isomer_shift_mm_per_s": -58, "quadrupole_coupling_mm_per_s": null}}, "mean_isomer_shift_mm_per_s": -59}, "structure": {"cell": {"a": 7.287, "b": 7.478, "c": 7.876, "alpha": 90.32, "beta": 116.38, "gamma": 94.6}, "sites": [["La", "2i", 0.1525, 0.3754, 0.2548], ["La", "2i", 0.1844, 0.1978, 0.7945], ["Np", "2i", 0.302, 0.7498, 0.7062], ["Np", "2i", 0.3197, 0.8343, 0.2184], ["O", "2i", 0.0029, 0.7867, 0.5521], ["O", "2i", 0.042, 0.6681, 0.0832], ["O", "2i", 0.1541, 0.003, 0.2385], ["O", "2i", 0.1801, 0.5244, 0.7646], ["O", "2i", 0.2666, 0.8973, 0.9285], ["O", "2i", 0.3205, 0.6524, 0.458], ["O", "2i", 0.3816, 0.0087, 0.6502], ["O", "2i", 0.3966, 0.2738, 0.1365], ["O", "2i", 0.4773, 0.6613, 0.1999]], "relaxed_in": "r²SCAN+U (U = 1 eV on Np)", "starting_structure": "a guess, made by putting other elements into another crystal's structure, and relaxing or resizing it with learned potentials"}, "ground_state": {"method": "r²SCAN+U", "program": "dft", "energy_above_hull_meV_per_atom": 0, "magnetic_order": "ferrimagnetic"}, "notes_on_the_results": {"notes": ["At Np1 the calculation gives a quadrupole coupling eQVzz of +48.52 mm/s, from Vzz = +24.8 at 57° to its shortest bond (to O) and η = 0.82, with Vzz in 10²¹ V/m².", "At Np2 the calculation gives a quadrupole coupling eQVzz of +133.25 mm/s, from Vzz = +68.1 towards a neighbouring O and η = 0.58, with Vzz in 10²¹ V/m².", "No quadrupole coupling is given as a value, since the f shell may be partly filled, and this calculation can't be relied on for which of its orbitals are filled.", "No hyperfine field is given, since at Np it usually comes mostly from the 5f electrons' orbital moment, which needs spin–orbit coupling.", "The remaining notes are on the crystal's structure and ground state.", "The electrons with a U may settle in several states, and this is the lowest that a search found in this cell."]}, "run_times": {"this_property": ["r²SCAN single point, 2 runs (26 atoms, spin-polarised): 1.9 min (36 k-points) and 2.3 min (120 k-points) on 16 vCPUs (Intel Xeon).", "r²SCAN single point with electric field gradients (26 atoms, 120 k-points, spin-polarised, 800 eV cutoff): 5.7 min on 16 vCPUs (Intel Xeon).", "Together these used 2.6 vCPU-hours."]}}